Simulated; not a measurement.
{"formula": "Ca4SiN4", "space_group": "P2_1/c", "property": "band gap", "method": {"name": "HSE06, without phonons or spin–orbit coupling, but for the values that name the coupling", "program": "dft", "known_error": "In our tests on 150 semiconductors to which it gave 1 to 4 eV, HSE06 missed the measured gap by 0.3 eV on average, and was up to about 1 eV too narrow in ionic ones."}, "caution": "The crystal's structure or ground state is in some doubt; see the notes after the results.", "structure": {"cell": {"a": 9.138, "b": 5.958, "c": 10.952, "beta": 116.29}, "sites": [["Ca", "4e", 0.0459, 0.0805, 0.3787], ["Ca", "4e", 0.149, 0.0776, 0.154], ["Ca", "4e", 0.3548, 0.6514, 0.2317], ["Ca", "4e", 0.4194, 0.244, 0.4563], ["Si", "4e", 0.233, 0.6464, 0.4516], ["N", "4e", 0.0941, 0.7458, 0.5114], ["N", "4e", 0.1626, 0.0684, 0.8256], ["N", "4e", 0.3001, 0.621, 0.8885], ["N", "4e", 0.3984, 0.5306, 0.6047]], "relaxed_in": "r²SCAN", "starting_structure": "a measured one from the Crystallography Open Database"}, "values": {"band_gap_eV": 2.46, "gap_type": "direct", "valence_top_at": "Γ", "conduction_bottom_at": "Γ", "least_direct_gap_eV": 2.46, "band_gap_with_spin_orbit_eV": 2.46}, "ground_state": {"method": "r²SCAN", "program": "dft", "energy_above_hull_meV_per_atom": 0, "band_gap_eV": 1.85, "magnetic_order": "none"}, "notes_on_the_results": {"notes": ["Spin–orbit coupling doesn't change the gap in r²SCAN on this structure, and so is taken not to change HSE06's.", "The remaining notes are on the crystal's structure and ground state.", "Learned potentials relaxed some other structures of this formula and put them higher, and DFT didn't calculate them, so one may still be lower."]}, "run_times": {"this_property": ["HSE06 single point (36 atoms, 24 k-points): 36 s on 32 vCPUs (Intel Xeon).", "r²SCAN+SOC single point with band energies (36 atoms, 24 k-points, with a search for the band edges over many further k-points): 41 s on 16 vCPUs (AMD EPYC).", "Together these used 30 vCPU-minutes.", "Of these, the runs added for a study of the band edges with spin–orbit coupling (methods run: r²SCAN+SOC) used 11 vCPU-minutes.", "A calculation may also rest on runs that weren't added for it."]}}